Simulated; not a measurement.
{"formula": "Sr3Fe2TiO9", "space_group": "P4/mmm", "property": "optical response and colour of a metal", "method": {"name": "r²SCAN+U (U = 2.5 eV on Fe and 1.4 eV on Ti)", "program": "dft", "known_error": "In our tests on 21 metals, its reflectance near 633 nm missed the measured one by 4 percentage points in the median, but by 19 to 28 in copper, TiN and AuAl₂, and in an earlier test by 38 in VN."}, "notes": ["The spectrum is that of independent particles, without local fields or spin–orbit coupling. The free electrons' damping isn't calculated, but taken as 0.1 eV. The transitions between bands are smeared by 0.1 eV, and their lifetimes, which would smooth peaks and dips, are left out.", "A reflectance is a flat surface's at normal incidence, and the colour is that of its mirror reflection in daylight. They and ε are means over polarisations. The film is free-standing and has that mean ε, and the sunlight is AM1.5G. The sphere is far smaller than the wavelength, and a value for a range is a mean over photon energy. The dip is the lowest clear local minimum from 390 to 750 nm, and its place is only rough.", "These are the figures of the magnetic order that is given, and can change much with that order. The plasma energy and colour can be far off if the moments are false.", "The lowest plasmon is taken as the first energy at which ε₁ rises through zero with an ε₂ under 2, or under 5 if that zero is sharp.", "The remaining notes are on the crystal's structure and ground state.", "r²SCAN+U can choose the wrong magnetic order, or give one to a crystal that really has none."], "caution": "The crystal's structure or ground state is in some doubt; see the notes after the results.", "values": {"unscreened_plasma_energy_of_free_electrons_eV": 2.23, "least_unscreened_plasma_energy_over_polarisations_eV": 1.22, "polarisation_of_plasmon_and_onset": "across c", "lowest_plasmon_eV": null, "interband_onset_eV": null, "reflectance_percent": {"450 nm": 28, "550 nm": 20, "633 nm": 17, "650 nm": 17}, "permittivity_at_633_nm": {"ε1": 4.0, "ε2": 2.8}, "dip_in_reflectance": {"wavelength_nm": 650, "reflectance_percent": 17}, "interband_ε2": {"0.5 eV": 5.7, "0.75 eV": 6.2, "1 eV": 7.9, "1.25 eV": 7.6, "1.5 eV": 4.1, "2 eV": 2.8, "3 eV": 7.2, "5 eV": 3.5}, "colour_CIELAB": {"L*": 51, "a*": 1, "b*": -14, "C*": 14}, "sunlight_absorbed_by_an_opaque_piece_percent": 73, "daylight_through_a_10_nm_film_percent": 70, "width_of_hyperbolic_range_eV": 0.0, "absorption_of_a_small_sphere_in_water_um2_per_um3": {"400 to 700 nm": 12, "700 to 1350 nm": 12}, "mean_interband_ε2_from_800_to_2500_nm": 6.5}, "structure": {"cell": {"a": 3.875, "c": 11.594}, "sites": [["Sr", "1a", 0, 0, 0], ["Sr", "2g", 0, 0, 0.3294], ["Fe", "2h", 0.5, 0.5, 0.1655], ["Ti", "1d", 0.5, 0.5, 0.5], ["O", "1c", 0.5, 0.5, 0], ["O", "2e", 0, 0.5, 0.5], ["O", "2h", 0.5, 0.5, 0.3309], ["O", "4i", 0, 0.5, 0.1652]], "relaxed_in": "r²SCAN+U (U = 2.5 eV on Fe and 1.4 eV on Ti)", "starting_structure": "a calculated one, made by putting other elements into a structure from the Materials Project or the Crystallography Open Database and relaxing it with the learned potential PET-OMat"}, "ground_state": {"method": "r²SCAN+U", "program": "dft", "energy_above_hull_meV_per_atom": 5, "magnetic_order": "ferromagnetic"}, "notes_on_the_results": {"notes": ["The free electrons' plasma energy is 2.23 eV (2.6 across c and 1.2 along c). The plasmon is given for light polarised across c, where the crystal conducts best. That polarisation's ε₁ first rises through zero at 0.78 eV, but with an ε₂ of 7.2 that is too damped to count as a plasmon. That polarisation has no plasmon up to 24 eV.", "Up to 8 eV, the mean ε₂ of the transitions between bands has local peaks of 7.8 at 1.0 eV, 7.3 at 3.0 eV, 4.3 at 4.8 eV and 3.6 at 6.2 eV. For light polarised across c, the ε₂ of the transitions between bands is already over 1 at 0.3 eV, the lowest energy that is looked at, so no onset is given.", "Between 0.5 and 5 eV, a small sphere of it in water absorbs with its most prominent peak at 3.54 eV, where its cross-section for each volume is 43 μm² per μm³ and ε is 0.77 + 4.1i for the polarisation that absorbs most. By 5 eV that cross-section has risen further, to 56. The sphere's plasmon needs ε₁ near −3.5 and a small ε₂.", "From 0.3 eV, the lowest energy that is looked at, to 0.78 eV, ε₁ is negative for one polarisation and positive for another. But to count as hyperbolic it has to be larger in size than ε₂ in both, and no such range is 0.05 eV wide. Within that stretch it comes nearest at 0.63 eV, where ε is −5.1 + 6.3i across c and 6.3 + 8.6i along c.", "The remaining notes are on the crystal's structure and ground state.", "The Fe ions lie on a symmetry axis and, by a rough count from the net moment, may have their d level partly filled, and no run started from a Jahn–Teller distortion that alternates from ion to ion. So r²SCAN+U could have missed a gap that needs such a distortion, or an order of the orbitals or charges.", "The crystal comes out as a metal with its U, which suits insulators: a U favours moments, and an order of charges or orbitals that would open a gap can be missed."]}, "run_times": {"this_property": ["r²SCAN+U single point with independent-particle optics (15 atoms, 1,024 k-points, 157 bands, k·p interpolation between the k-points, spin-polarised): 1.9 min on 16 vCPUs (AMD EPYC)."]}}